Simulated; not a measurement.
{"formula": "LaY3O6", "space_group": "Ia-3", "property": "a calculation that gave no result", "of": {"calculation": "a search for hops in a learned potential", "settings": {"ion": "La", "by": "interstitial"}}, "method": {"name": "a search for hops in a learned potential, for the crystal as relaxed in r²SCAN", "program": "UPET 0.3.1, and the DFT code"}, "notes": ["The remaining notes are on the crystal's structure and ground state.", "The gap in r²SCAN is typically 20 to 30% too narrow, by our tests."], "structure": {"cell": {"a": 10.801}, "sites": [["La", "8a", 0, 0, 0], ["Y", "24d", 0.2787, 0, 0.25], ["O", "48e", 0.1046, 0.1466, 0.6312]], "relaxed_in": "r²SCAN", "starting_structure": "an ordered model of a disordered alloy, made by putting other elements into a structure from the Materials Project or the Crystallography Open Database and relaxing it with the learned potential PET-OMat"}, "ground_state": {"method": "r²SCAN", "program": "dft", "energy_above_hull_meV_per_atom": 26, "magnetic_order": "none"}, "notes_on_the_results": {"notes": ["No barrier is given for interstitial La in all three directions, since the search in the learned potential failed to reach the saddle of a hop that may decide the barrier, and a second search, in PET-OMat, gave no sound path either. So DFT had no sound path to calculate. The search ran in the learned potential PET-MAD, in a supercell of 80 atoms that repeats every 10.8 Å, with the crystal's lattice held. The interstitial and its saddles were then relaxed again in a cell of 320 atoms (18.7 Å), whose energies are given. The potential has no notion of charge. The interstitial can rest in several forms. Form A is a pair of La atoms 3.17 Å apart that share one La site. Form B, which is 0.71 eV higher, is at (0.25, 0.25, 0.25), with 6 O at 2.32 Å and 6 Y at 3.06 Å. Energies are counted from the interstitial's lowest form. The interstitial's lowest hops are one from form A to form B, in which 2 atoms move together, by 3.08 and 1.59 Å, with its saddle at 1.00 eV; one from form A to form A, in which 3 atoms move together, by 4.01, 1.58 and 1.58 Å, at 1.94 eV. Of 6 candidate hops, 3 were followed to a saddle, and 1 of those proved to be several hops in a row. As the potential relaxes them, without DFT, the hops that it followed to a saddle cross the crystal in all three directions at 1.94 eV, which is at best an upper limit. That figure doesn't count as a value. Halfway along, and roughly relaxed by the potential in the smaller cell, one hop whose saddle wasn't reached lies at 1.46 eV. The search broke down there, so that is no result. Its band had its highest image at 30.68 eV when given up, which is no result either. The search was then repeated with PET-OMat as the potential. As the potential relaxes them, without DFT, the hops that it followed to a saddle cross the crystal in all three directions at 2.08 eV, which fails a check and may be far off. That figure doesn't count as a value. Halfway along, and roughly relaxed by the potential in the smaller cell, one hop whose saddle wasn't reached lies at 1.94 eV. The search broke down there, so that is no result. Its band had its highest image at 41.33 eV when given up, which is no result either. Every barrier, place, length and energy here, but the perfect crystal's, comes from structures that the learned potential relaxed and DFT didn't. The potential's own figures are also in doubt, since the interstitial's forms shift against each other by 0.21 eV between supercells of 80 and 320 atoms. Fixed settings of the search for hops, unless a run says otherwise: BFGS relaxes the defect's forms to 0.015 eV/Å or for 150 steps, whichever comes first. A band starts with 5 to 9 images between its ends, and has springs of 1 eV/Å² and the improved tangent. FIRE moves it to 0.3 eV/Å or for 25 steps, and then, with its top image climbing and looser limits for the others, to 0.04 eV/Å or for 80 steps. A band that passes a resting place is split there. A top image that hasn't settled is then moved on its own, by BFGS. A hop is given up if its ends relax to other places, if over 0.12 eV/Å is left on its top image, or if an atom jumps over 2.2 Å between images. In a larger cell BFGS relaxes each form and saddle to 0.01 eV/Å or for 110 steps, with a saddle kept from moving along its band. Any band still running 120 minutes into the search is stopped, and so is any relaxation at 180 minutes. Within one search, any second potential only recalculates the energies, with no atom moved, and its figures aren't given here."]}, "run_times": {"this_calculation": ["The learned potential PET-MAD, relaxations and nudged elastic bands for an interstitial's hops (81 atoms, at least 3 paths, minima and saddles relaxed again with 321 atoms): 30 min on 16 vCPUs (Intel Xeon).", "The learned potential PET-OMat, relaxations and nudged elastic bands for an interstitial's hops (81 atoms, at least 5 paths, minima and saddles relaxed again with 321 atoms): 44 min on 16 vCPUs (AMD EPYC).", "Together these used 20 vCPU-hours."]}}